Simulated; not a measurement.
{"material": "amorphous As₃₉Ge₃₀Te₃₁", "family": "selector and phase-change alloys", "design": {"base": "Ge", "second": "As", "second_percent": 39, "third": "Te", "third_percent": 31, "fourth": null, "fourth_percent": 0}, "nominal_atomic_percent": {"As": 39.0, "Ge": 30.0, "Te": 31.0}, "method": "One cell of this glass, which learned potentials quenched from the melt and DFT then relaxed. One cell's values scatter about the glass's. The melts were cooled under a load, which was chosen to bring six trial glasses near their measured densities. So fast a quench leaves more disorder than a real glass has, and the composition may really crystallise or unmix. VASP then calculated the cells in r²SCAN+rVV10 at one k-point, without spin. A cell counts as relaxed if no force is over 0.15 eV/Å. A learned potential proposes how the ions follow a strain or a field, and directions in which it slides are pinned. That can leave one cell's modulus a fifth too high. The moduli are Voigt's averages, an upper bound. Neighbours are counted within 0.4 Å of the sum of their covalent radii but not across four-membered rings, and their means are over the atoms. The mean bond length averages each kind of bond's median. The formation energy is from the elements' crystals and molecules, whose runs had their own cutoff and k-meshes, with no correction. The electrons' responses are plain r²SCAN's. The spectrum is of independent electrons on a finer mesh, with the empty bands raised by HSE06's shift. Tauc's line is fitted where α is 100,000 to 400,000 per cm. The index is at 1550 nm, from that spectrum alone. The index leaves out the defects' absorption, below the Tauc gap or under 0.25 eV in r²SCAN. A nearly gapless cell's index can be a fifth from the others'.", "check_against_measurements": {"summary": "Against measurements on chalcogenide films and glasses, this method's mean error, and its root-mean-square error in a change, were: density 3% low and 4% (32 cases, and 1 with no value); Young's modulus 14% low and 20% (32 cases); index 7% high and 11% (18 cases); dielectric constant κ 4% high and 24% (8 cases, and 2 with no value); Tauc gap 22% low and 29% (27 cases). Over amorphous materials of all sorts, they were 1% high and 2% for 50 bond lengths, and 1% high and 13% for 53 coordination numbers. Between like materials the Tauc gap did no better than predicting no change. There were too few cases to judge dielectric constant κ. No formation energy or thermal conductivity was compared.", "properties": {"density": {"bar": "met", "least_change_taken_as_resolved": "10%"}, "Young's modulus": {"bar": "missed, with an error in a change of 20%, against a bar of 13% and 44% for predicting no change", "least_change_taken_as_resolved": "22%"}, "refractive index": {"bar": "missed, with an error in a change of 11%, against a bar of 3.5% and 22% for predicting no change", "least_change_taken_as_resolved": "13%"}, "mean bond length": {"bar": "missed, with an error in a change of 2.7% among films, against a bar of 2% and 22% for predicting no change", "least_change_taken_as_resolved": "4%"}, "mean coordination number": {"bar": "missed, with an error in a change of 13% (15% among films), against a bar of 10% and 69% for predicting no change", "least_change_taken_as_resolved": "17%"}}, "failed": {"Tauc gap, between like materials": "an error in a change of 29%, against a bar of 9% and 24% for predicting no change"}}, "atoms_in_the_cell": {"As": 38, "Ge": 29, "Te": 30}, "density_g_per_cm3": 5.19, "youngs_modulus_gpa": 27.845, "mean_coordination": 3.031, "mean_bond_length_angstrom": 2.564, "formation_energy_ev_per_atom": 0.09, "bulk_modulus_gpa": 20.458, "shear_modulus_gpa": 10.936, "failures": [], "structure_from_the_learned_potential": {"cubic_cell_side_angstrom": 14.092, "positions_angstrom": {"As": [[5.268, 4.99, 7.905], [3.033, 12.072, 6.654], [7.785, 7.892, 5.159], [12.007, 5.67, 1.759], [7.811, 9.172, 11.621], [0.498, 6.679, 9.152], [11.201, 9.237, 4.575], [11.626, 4.42, 8.141], [10.059, 0.58, 6.606], [4.293, 10.133, 5.76], [2.546, 13.94, 2.38], [0.423, 1.187, 11.952], [6.748, 10.609, 6.25], [4.622, 3.227, 6.172], [5.576, 9.529, 2.367], [2.334, 11.364, 11.502], [5.07, 13.41, 13.468], [0.695, 8.811, 1.649], [4.597, 11.098, 10.598], [4.082, 6.829, 6.676], [9.52, 5.769, 2.033], [0.667, 4.453, 6.681], [6.272, 0.593, 6.535], [13.92, 4.241, 4.385], [3.584, 0.673, 9.407], [11.31, 7.012, 5.746], [3.255, 11.753, 13.804], [4.705, 12.839, 3.046], [8.138, 1.622, 3.208], [0.366, 3.231, 10.512], [6.616, 12.591, 7.749], [0.738, 7.943, 3.977], [1.095, 7.888, 11.242], [7.998, 12.995, 9.816], [6.173, 4.192, 4.476], [8.411, 4.018, 5.542], [3.676, 10.648, 3.416], [12.252, 6.265, 9.776]], "Ge": [[12.81, 2.369, 8.94], [4.975, 9.913, 14.08], [7.649, 2.615, 14.048], [13.495, 10.523, 9.807], [13.574, 10.915, 1.893], [12.139, 0.229, 10.169], [13.202, 1.757, 3.948], [2.875, 4.906, 5.638], [9.354, 6.091, 4.509], [10.99, 4.634, 13.277], [13.543, 9.658, 5.2], [9.433, 7.908, 12.971], [4.323, 13.7, 5.324], [5.723, 6.586, 4.866], [13.033, 7.526, 0.468], [7.864, 5.046, 7.693], [12.872, 6.442, 3.951], [3.51, 7.386, 10.918], [11.54, 12.915, 0.265], [9.995, 11.012, 5.924], [4.587, 0.928, 11.64], [3.903, 1.018, 0.712], [12.885, 4.763, 11.652], [1.705, 13.645, 10.542], [9.201, 10.958, 10.649], [11.593, 1.274, 0.733], [10.197, 13.434, 8.728], [8.183, 0.048, 5.105], [4.356, 12.554, 8.676]], "Te": [[8.679, 8.16, 1.37], [2.654, 2.394, 12.911], [13.966, 2.163, 1.322], [11.707, 13.069, 5.386], [10.995, 10.713, 8.693], [6.83, 2.121, 11.51], [8.023, 0.107, 1.127], [9.045, 5.652, 11.804], [5.227, 3.137, 1.194], [7.857, 11.712, 4.078], [4.37, 8.987, 9.06], [0.43, 9.085, 7.715], [0.525, 1.855, 7.103], [9.923, 12.912, 12.283], [2.88, 1.556, 4.384], [8.307, 7.615, 7.731], [10.671, 2.523, 2.887], [0.678, 6.026, 13.115], [3.998, 4.897, 10.228], [7.326, 10.908, 13.496], [14.035, 12.357, 13.867], [10.969, 11.057, 1.943], [2.079, 4.724, 3.068], [4.666, 7.095, 2.565], [9.371, 3.462, 9.161], [14.091, 12.931, 8.644], [11.857, 8.897, 12.67], [4.831, 7.473, 13.151], [0.411, 11.893, 4.126], [10.584, 2.127, 12.563]]}}, "structure_relaxed_by_dft": {"cubic_cell_side_angstrom": 14.111, "positions_angstrom": {"As": [[5.152, 5.437, 7.868], [3.036, 12.116, 6.639], [7.755, 7.936, 5.325], [11.947, 5.708, 1.803], [7.8, 9.209, 11.594], [0.599, 6.427, 9.289], [11.195, 9.274, 4.543], [11.763, 4.338, 8.111], [10.13, 0.662, 6.553], [4.372, 10.247, 5.767], [2.449, 13.862, 2.225], [0.383, 1.095, 12.023], [6.855, 10.749, 6.265], [4.566, 3.478, 6.407], [5.592, 9.496, 2.364], [2.369, 11.324, 11.496], [5.139, 13.385, 13.429], [0.738, 8.746, 1.667], [4.646, 11.073, 10.561], [3.717, 7.114, 6.392], [9.458, 5.773, 2.106], [0.654, 4.487, 6.62], [6.156, 0.696, 6.511], [13.969, 4.23, 4.303], [3.575, 0.654, 9.443], [11.263, 7.092, 5.788], [3.263, 11.773, 13.771], [4.644, 12.818, 2.993], [8.17, 1.791, 3.173], [0.428, 3.221, 10.602], [6.66, 12.764, 7.765], [0.666, 8.012, 4.02], [1.1, 7.78, 11.264], [8.066, 13.127, 9.917], [6.127, 4.257, 4.673], [8.405, 4.078, 5.644], [3.66, 10.601, 3.429], [12.319, 6.18, 9.783]], "Ge": [[12.998, 2.354, 8.907], [4.986, 9.878, 14.065], [7.703, 2.638, 14.073], [13.424, 10.369, 9.778], [13.716, 10.908, 1.854], [12.218, 0.264, 10.162], [13.574, 1.63, 3.915], [2.815, 5.014, 5.555], [9.29, 6.147, 4.579], [10.992, 4.601, 13.33], [13.541, 9.82, 5.288], [9.393, 7.881, 12.978], [4.217, 13.788, 5.249], [5.661, 6.689, 4.942], [13.021, 7.52, 0.487], [7.784, 4.783, 7.986], [12.837, 6.457, 3.995], [3.533, 7.367, 10.901], [11.566, 12.909, 0.38], [9.868, 10.955, 5.885], [4.642, 0.915, 11.65], [3.92, 0.97, 0.67], [12.884, 4.701, 11.706], [1.705, 13.61, 10.575], [9.218, 11.01, 10.638], [11.455, 1.279, 0.869], [10.245, 13.565, 8.723], [8.142, 0.226, 5.107], [4.394, 12.585, 8.655]], "Te": [[8.633, 8.153, 1.382], [2.663, 2.342, 12.898], [13.909, 2.171, 1.258], [11.608, 12.99, 5.398], [10.951, 10.846, 8.605], [6.817, 2.25, 11.536], [8.195, 0.158, 1.148], [9.046, 5.63, 11.808], [5.316, 2.995, 1.372], [7.788, 11.909, 4.062], [4.336, 8.985, 8.995], [0.263, 8.858, 7.699], [0.785, 1.921, 7.101], [10.116, 12.912, 12.242], [2.648, 1.52, 4.152], [8.312, 7.46, 7.858], [10.754, 2.506, 3.134], [0.652, 5.951, 13.215], [3.938, 4.891, 10.137], [7.364, 10.92, 13.493], [14.054, 12.403, 13.83], [11.09, 10.894, 1.935], [2.077, 4.901, 3.004], [4.831, 7.003, 2.482], [9.7, 3.239, 9.289], [14.105, 12.859, 8.689], [11.848, 8.775, 12.612], [4.952, 7.411, 13.087], [0.479, 12.003, 4.032], [10.598, 2.114, 12.6]]}}, "run_times": ["melt and quench on a learned NEP in LAMMPS, and an anneal on PET-MAD-S 1.6, 6 runs (97 to 103 atoms): 787 to 940 s each on 4 vCPUs (Intel Xeon).", "r²SCAN+rVV10 relaxation in VASP, 6 runs (97 to 103 atoms): 391 to 765 s each on 16 vCPUs (AMD EPYC, Intel Xeon).", "r²SCAN response to a field in VASP, 3 runs (97 to 103 atoms): 1,780 to 2,891 s each on 16 vCPUs (AMD EPYC, Intel Xeon).", "r²SCAN+rVV10 force constants in VASP, 3 runs (97 to 103 atoms): 829 to 911 s each on 16 vCPUs (AMD EPYC).", "r²SCAN+rVV10 elastic constants in VASP, 6 runs (97 to 103 atoms): 825 to 1,543 s each on 16 vCPUs (AMD EPYC, Intel Xeon).", "HSE06 levels in VASP, 4 runs (97 to 103 atoms): 139 to 246 s each on 16 vCPUs (AMD EPYC, Intel Xeon).", "r²SCAN optical spectrum in VASP, 4 runs (97 to 103 atoms): 341 to 645 s each on 16 vCPUs (AMD EPYC, Intel Xeon).", "r²SCAN response to a field in VASP, with no result: 8,187 s on 16 vCPUs (AMD EPYC)."]}